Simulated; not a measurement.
{"formula": "LiFeBr3", "space_group": "Ama2", "property": "effective masses", "method": {"name": "r²SCAN+U+rVV10 without spin–orbit coupling or phonons, as the bare bands' conductivity masses, averaged over each edge's carriers at 300 K", "program": "The DFT code and BoltzTraP2 26.3.1"}, "notes": ["The layers lie in the ac plane.", "A carrier's mass is the harmonic mean over directions.", "The distance to the next band is the least at one k-point, among the states within 0.1 eV of the edge.", "The moments are held in their order, which a real crystal may have lost at 300 K. Another order, even of nearly the same energy, can halve or double a heavy mass.", "These masses can depend strongly on the U, and with the same U two codes differed by a quarter in one of our tests. Real carriers in such a crystal may hop as small polarons, which are left out.", "Coordinates of k are in the reciprocal axes of the conventional cell.", "The remaining notes are on the crystal's structure and ground state.", "In our tests on five chlorides and bromides, the gap in r²SCAN with a U was up to 1.5 eV too narrow.", "r²SCAN+U+rVV10 can choose the wrong magnetic order, or give one to a crystal that really has none."], "caution": "Some of these results are doubtful; see the notes after them.", "structure": {"cell": {"a": 3.924, "b": 18.859, "c": 6.533}, "sites": [["Li", "4b", 0.25, 0.1464, 0], ["Fe", "4b", 0.25, 0.3421, -0.0228], ["Br", "4b", 0.25, 0.0918, 0.6462], ["Br", "4b", 0.25, 0.2485, 0.3053], ["Br", "4b", 0.25, 0.4142, 0.6604]], "relaxed_in": "r²SCAN+U+rVV10 (U = 2.5 eV on Fe)", "starting_structure": "a calculated one from the Alexandria database"}, "values": {"electron_mass_mₑ": 3.1, "electron_masses_by_direction_mₑ": {"along c": 1.9, "along a": 2.9, "along b": 9.7}, "electron_mass_within_layers_mₑ": 2.3, "electron_density_of_states_mass_mₑ": 3.0, "effective_density_of_conduction_states_at_300_K_per_cm3": 1.3e+20, "conduction_bottom_at": "zone-boundary point k = (0, 0.5, 0.5)", "distance_to_the_next_conduction_band_of_its_spin_eV": 0.15, "hole_mass_mₑ": 5.8, "hole_masses_by_direction_mₑ": {"along a": 2.8, "along b": 8.2, "along c": 27}, "hole_mass_within_layers_mₑ": 5.1, "hole_density_of_states_mass_mₑ": 8.6, "effective_density_of_valence_states_at_300_K_per_cm3": 6.4e+20, "valence_top_at": "near k = (0.19, 0.5, 0.5)", "distance_to_the_next_valence_band_of_its_spin_eV": 0.04}, "ground_state": {"method": "r²SCAN+U+rVV10", "program": "dft", "energy_above_hull_meV_per_atom": 49, "magnetic_order": "antiferromagnetic"}, "notes_on_the_results": {"notes": ["HSE06 puts the conduction bottom at zone-boundary point k = (0.5, 0.5, 0.5), so the electrons' masses may differ from these.", "The remaining notes are on the crystal's structure and ground state.", "The crystal's relaxation moved far from the starting structure."], "on_the_method": {"known_error": "We have no test on magnets or on bands as narrow as its electrons' and holes', whose masses depend strongly on the functional and the U, and whose real carriers often hop as small polarons."}}, "run_times": {"this_property": ["r²SCAN+U+rVV10 single point with band energies, 5 runs (10 atoms, 160 k-points, spin-polarised): from 17 s (bands at 122 k-points) to 33 s (bands at 320 k-points) on 16 vCPUs (AMD EPYC), summing to 2.0 min.", "BoltzTraP2, band interpolation and Boltzmann transport (10 atoms, 14 bands, 631 irreducible k-points): 11 s on 4 vCPUs (AMD EPYC).", "Together these used 34 vCPU-minutes."]}}